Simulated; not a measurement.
{"formula": "BaLaPt2", "space_group": "R-3m", "property": "orbital make-up of the electronic states", "method": {"name": "r²SCAN, with Löwdin's projections of the states", "program": "our DFT code", "known_error": "In our tests on 61 crystals, our DFT code and VASP agreed within 0.05 eV on a centre and 1 point on a share nine times in ten, but another choice of orbitals often changes a share by 10 to 60% of itself, and typically moves a centre by 0.1 eV, or by 0.3 for an early metal's d and 0.7 for a metal's p."}, "notes": ["Our DFT code projects the states on free atoms' orbitals, made orthogonal by Löwdin's method, and our own script averages over energy, so counts and shares are approximate.", "A shell's centre is the mean energy of the middle 80% of its filled states, over all its element's atoms, and its marks are the means around their 10% and 90% points. Its count includes its share of the bonds, so a formally empty shell has one too.", "Energies are from the Fermi level, and states are counted down to −12 eV, or −17 for Ba 5p and La 5d. A shell may have gaps between its marks, so its centre is a mean and needn't be a level. Weight in a distant band can pull a mark far out, and the centre too.", "Densities of states are of both spins, and are converged to about 5%, except beside narrow peaks and in dips. Those at the Fermi level are averaged over about 0.1 eV, so beside a steep edge they take in its tail.", "The rest of the states lies in shells that aren't named, such as most elements' outer s, or in no orbital, as between the atoms. Most metals' empty p shells aren't projected on, so their neighbours' counts and shares take in part of that weight.", "The empty d shell of Ba is projected on for the shares, and not for the counts.", "The d shells of Ba and La are wide enough to take in part of the neighbours' states, so their weight in the filled states and at the Fermi level can be too high.", "The f shell of La is empty in the free atom, so its count is mixed in from other states, and its weight in the filled states and at the Fermi level depends much on the projection.", "These states are calculated without spin–orbit coupling, which would split Ba 5p and Pt 5d."], "structure": {"cell": {"a": 4.343, "c": 21.751}, "sites": [["Ba", "3a", 0, 0, 0], ["La", "3b", 0, 0, 0.5], ["Pt", "6c", 0, 0, 0.2405]], "relaxed_in": "r²SCAN", "starting_structure": "a calculated one from the Alexandria database"}, "values": {"filled_shells": {"Ba 5p": {"electrons_per_atom": 6.0, "centre_eV": -13.61, "lower_mark_eV": -13.8, "upper_mark_eV": -13.2}, "La 5d": {"electrons_per_atom": 2.0, "centre_eV": -3.03, "lower_mark_eV": -3.8, "upper_mark_eV": -0.4}, "La 4f": {"electrons_per_atom": 0.2, "centre_eV": -2.58, "lower_mark_eV": -3.2, "upper_mark_eV": -1.1}, "Pt 5d": {"electrons_per_atom": 9.2, "centre_eV": -2.92, "lower_mark_eV": -3.6, "upper_mark_eV": -2.4}}, "states_at_the_fermi_level_per_eV_per_atom": 0.52, "mean_states_per_eV_per_atom_in_ranges_from_the_fermi_level": {"−1.5 to 0 eV": 0.17, "−0.3 to 0 eV": 0.44, "0 to 0.3 eV": 0.57, "0 to 1.5 eV": 0.68}, "shares_at_the_fermi_level_percent": {"La 5d": 34, "Ba 5d": 26, "Pt 5d": 6, "La 4f": 3, "the rest": 31}, "states_at_the_fermi_level_per_eV_per_atom_of_its_element": {"Ba 5d": 0.54, "La 5d": 0.69, "La 4f": 0.065, "Pt 5d": 0.061}}, "ground_state": {"method": "r²SCAN", "program": "our DFT code", "energy_above_hull_meV_per_atom": 63, "magnetic_order": "none"}, "notes_on_the_results": {"notes": ["Within 1.5 eV of the Fermi level the density of states, per eV and atom and averaged over about 0.1 eV, is highest (1.77) at the upper end of that range. Unaveraged, it is under 0.002, as in a gap or a very light band, from about −1.63 to −1.28 eV."]}, "run_times": {"this_property": ["Our DFT code, r²SCAN single point with density of states, 2 runs (4 atoms, 10×10×10 k-mesh, 18×18×18 k-mesh for the density of states): 22 to 26 s each on 16 vCPUs (Intel Xeon).", "Of these, the runs added for the analysis of the shells (methods run: r²SCAN) used 5.9 vCPU-minutes.", "Of these, the runs added for the analysis of the Fermi level (methods run: r²SCAN) used 6.9 vCPU-minutes.", "A calculation may also rest on runs that weren't added for it."]}}